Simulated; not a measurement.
{"formula": "TiMnRu2", "space_group": "Fm-3m", "property": "magnetocrystalline anisotropy and orbital moments", "method": {"name": "r²SCAN with spin–orbit coupling, in the projected form, by second variation, summed by tetrahedra", "program": "dft", "known_error": "On 20 ferromagnetic metals in our tests, given their measured structures and orders, it had the measured easy direction for 16 and the anisotropy constant within a factor of two for 10, but another order can reverse its sign. r²SCAN has no unique form for spins that can tilt. On 60 random magnets with small cells, in the DFT code but with smearing, older PAW data and coarser k-meshes, the spin–orbit part in its multicollinear form, which we trust less, differed from the projected form's by a median of 21%, and had the other sign for 6. In the projected form, second variation came within 10% of self-consistent runs for 56 of the 58 of those that had both."}, "notes": ["In the calculated order, spins are opposed in half of the Mn–Mn pairs at 4.29 Å and in all at 6.07 Å. The real crystal's pattern can be another.", "The anisotropy is for 0 K, and includes the dipolar energy. We haven't tested the orbital moments against measurements.", "The remaining notes are on the crystal's structure and ground state.", "r²SCAN can give a metal moments that are too large, or that the real one lacks, and can choose the wrong order."], "caution": "The crystal's structure or ground state is in some doubt; see the notes after the results.", "structure": {"cell": {"a": 6.07}, "sites": [["Ti", "4a", 0, 0, 0], ["Mn", "4b", 0.5, 0.5, 0.5], ["Ru", "8c", 0.25, 0.25, 0.25]], "relaxed_in": "r²SCAN", "starting_structure": "a calculated one from the Alexandria database"}, "values": {"anisotropy_constant_MJ_per_m3": 0.68, "anisotropy_energy_meV_per_magnetic_atom": 0.24, "easy_axis": "[1 1 −1]", "direction_is_clear_of_the_k_point_error": true, "orbital_moments_μB": {"spins along [1 1 −1]": {"Mn": 0.026, "Ru": 0.003}, "spins along [1 −1 0]": {"Mn": 0.027, "Ru": -0.001}}}, "ground_state": {"method": "r²SCAN", "program": "dft", "energy_above_hull_meV_per_atom": 32, "magnetic_order": "antiferromagnetic"}, "notes_on_the_results": {"notes": ["Spin–orbit coupling is added to the collinear state by second variation. In r²SCAN the spin moments within atomic spheres are Mn ±3.56, Ru ±0.21 μB.", "The easy axis is [1 1 −1]. Spins at right angles to it, along [1 −1 0], cost 0.237 meV per magnetic atom more, so K = 0.68 MJ/m³, to within about 0.11 from the k-points and how they are summed. The order has less symmetry than the crystal, and this is for the domain whose spins are reversed by the shortest step along [110] and kept by that along [011].", "In meV per magnetic atom, the energy along [1 −1 0] less that along [1 1 −1] is made of +0.255 from spin–orbit coupling in second variation with smearing, +0.074 from removing the smearing and −0.093 from the dipolar fields between the atoms (without a sample's shape). Half the change in each element's spin–orbit energy is Ti −0.029, Mn +0.013, Ru +0.244. That splits what two elements cause together equally between them, and would add up to the first part if second order were exact.", "Orbital moments are means over a site's atoms, projected on orthogonalised (Löwdin) atomic orbitals, in second variation, and positive where parallel to the atom's spin.", "The dipolar part is summed over the spin density of the run without spin–orbit coupling. It leaves out each atom's field on itself, taking an atom to be all the points that lie nearest to it. With touching spheres as the atoms, it would be −0.094 meV per magnetic atom, in place of −0.093.", "In its projected form, r²SCAN sees the spin density only along the direction that is being tested, so a tilt of the spins away from that direction has no exchange field.", "The finest k-mesh has 10,584 points. The directions' energies are summed on it by tetrahedra, which have no smearing but converge more slowly with the k-mesh. The density, the spin and orbital moments and the elements' shares have a Gaussian smearing of 0.1 eV. The PAW data and the cutoff, of 528 eV, are the defaults of the DFT code.", "The remaining notes are on the crystal's structure and ground state.", "In its magnetic order, a distortion strains the crystal by up to 0.4%, which is averaged out in the structure that is given."]}, "run_times": {"this_property": ["r²SCAN single point (8 atoms, 392 k-points, spin-polarised): 18 s on 4 vCPUs (Intel Xeon).", "NumPy and SciPy, dipolar sum over the spin density: 4 s on 4 vCPUs (Intel Xeon).", "r²SCAN single point with force-theorem magnetic anisotropy, continued from the converged state, 3 runs (8 atoms, 392 k-points, spin-polarised): from 44 s to 6.8 min (10,584-point k-mesh for the non-self-consistent bands) on 4 vCPUs (Intel Xeon), summing to 11 min.", "Together these used 44 vCPU-minutes."]}}